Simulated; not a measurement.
{"defect": "a vacancy of N", "place": "1.7 Å into the GaN from interface 1, GaN(1-100) under SiO₂", "stack": "SiO₂ on GaN(1-100)", "series": ["the N vacancy in a stack of SiO₂ on GaN(1-100), by its depth at interface 1, GaN(1-100) under SiO₂"], "model": "The clean cell has 269 atoms and is 12.7 × 10.4 Å in the plane. It repeats 13 Å of GaN and 12 Å of amorphous SiO₂, with no vacuum. In the plane the GaN has r²SCAN's lattice constant (a = 3.184 Å). The film is one small, fully bonded network of about 2.2 g/cm³, which stands in for the glass. Each face has seven Ga–O and seven N–Si bonds to the film. The cell is one of 48 networks that were annealed by switching bonds under a model of springs, with four H atoms on chosen sorts of site. The learned potential PET-MAD relaxed the lowest, and r²SCAN chose among eight for a low energy, a clean gap, a small field in the channel and a usual density. The cell was aged until 47 anneals and pushes with PET-MAD proposed nothing that r²SCAN put 0.01 eV lower. r²SCAN then relaxed its atoms and its period. A real interface has many local structures, and this is only one.", "method": "Plane-wave PAW DFT in our DFT code, with waves that fade out about a cutoff of 510 eV and end at 561, the one k-point (¼, ¼, ¼) and 0.01 eV of Gaussian smearing. The meta-GGA r²SCAN and the screened hybrid HSE06 each relaxed all the atoms, at a fixed lattice. The learned potential PET-MAD, which knows no charge, relaxed 86 starts near this site and proposed 32 forms. Rough neutral single points, and then the relaxed states' orbitals, suggested which charges could be stable with the Fermi level between about -0.9 and 4.8 eV on HSE06's scale below. No charge past ±4 was tried, nor past ±2 in a cell that differs from the clean one only by an O atom or an added H. r²SCAN relaxed the likeliest forms, and some that were built by rule, with the charge +3, +2, +1, 0, −1, −2, −3 or −4. In each charge that it held, it also relaxed any new form among the lowest two that another learned potential found from those forms and 32 or more distortions. That search had two rounds, whose starts and forms are counted together, repeats included. The second had more and other distortions, and handed up to twice as many forms to r²SCAN. HSE06 relaxed the lowest of them and further starts, with the charge +3, +2, +1, 0, −1, −2 or −3. Each charge's lowest state was then solved again, in every functional, with a free spin and a search for lower electronic states. A charge counts only if it stays at the defect. Its periodic images are removed by this study's own solution of Komsa and Pasquarello's model, with a Gaussian charge and a fitted dipole between layers of calculated permittivity, lined up at the far atoms. As a check, HSE06 relaxed each state again in a cell of twice the area, without that search. A layer's band edges are calculated apart, in the same functional on a k-mesh, and lined up by the potential at its inner atoms. They are the bulk material's, and lack a thin layer's confinement, though a monolayer's are those of the lone sheet. A crystal's have r²SCAN's shift from spin–orbit coupling, which nothing else has, and a glass's lie in the tails of its bands. No energy has vibrations or temperature.", "known_errors": "Against 10 measured levels of dangling bonds at Si and SiC under SiO₂, HSE06 was 0.58 eV off on average (28% of the gap). That failed our check, as it did no better between like cases than predicting no change. On Si its +1/0 levels were on average 0.31 eV too low (28%), and its 0/−1 levels 0.13 eV too high (12%). On SiC those of a C adatom over a second-layer C, which may not be the measured centre, were 2.01 eV too high (62%). On the hollow site, which was tried afterwards, its +1/0 level was 0.43 eV too low (13%), and its 0/−1 level 0.92 eV too high (28%). Against 46 measured levels of main-group defects in bulk crystals, placed in the middle of such stacks' channels, HSE06 gave a value for 43, and was 0.13 eV off on average (7% of the gap). That missed our marks, but beat predicting no change between like cases. Against 24 measured levels of transition metals placed likewise, HSE06 was 0.18 eV off on average (13% of the gap). That passed our check. Against 9 measured levels in insulators, which are less surely assigned, HSE06 gave a value for 7, and was 0.54 eV off on average (8% of the insulator's calculated gap), mostly too low. That missed our marks, but beat predicting no change between like cases. Against 36 measured valence offsets at insulators, HSE06 was 0.73 eV off on average (36% of their size), mostly too low. That missed our marks, but beat predicting no change between like cases. HSE06's isotropic hyperfine couplings were a median of 22% from 9 measured ones. That missed our marks, but beat predicting no change between like cases. A 4×4 k-mesh moved r²SCAN's formation energies of seven defects by up to 0.03 eV (about 1%) in a stack on Si that is 12 Å wide, and a Si vacancy's by 0.18 eV (about 5%) in one of 11 Å. The search for forms had one round unless the method says two, and it can miss a lower one, above all in a glass. After one round, a harder search put some charge over 0.1 eV lower in r²SCAN in 18 of 70 random defects, by 0.55 eV on average (19% of those formation energies) and up to 1.3. After two, a third round did so in 8 of 50 others, by 0.47 eV on average (23% of those formation energies) and up to 1.0. A state with fewer than two unpaired electrons had our DFT code's light search for lower electronic states, and its standard one lowered none of 180 such states. In 139 defects, VASP's r²SCAN levels on the same structures differed by 0.02 eV on average (0.8% of the first layer's HSE06 gap).", "notes": ["In HSE06's charge +2 and +1 a neighbouring O has moved into the vacant site and left its own, which makes another defect. So a level between such a charge and another joins two different defects.", "In HSE06 these atoms have left their sites in the clean stack, by up to 2.9 Å: in charge +3 and −1, O260. The energies and levels of such a charge include that rearrangement.", "In charge −1 the atoms ended in different forms in HSE06 and r²SCAN, so part of their difference is one of structure.", "In HSE06's charge +2 the defect's rebonding has left Si172 short of a bond, about 3 Å away and 0.6 Å into the amorphous SiO₂ from interface 1, GaN(1-100) under SiO₂. A carrier on such an atom counts as staying at the defect, but the place given and the model of the images don't follow it there. ", "At a level outside the gap of GaN, one of the two charges would in time give its carrier to those bands. It stays at the defect here, since this thin cell's gap is wider or its own atoms hold it."], "conventions": "Edges, levels and orbitals count from each functional's own valence edge of GaN, where that layer comes nearest to the defect. A formation energy has the Fermi level there, and exchanges atoms with N₂ molecules. Atoms keep their numbers in the clean stack. The near atoms' places count from the defect's centre, with z across the layers. Each is at its periodic image nearest that, so a bond may cross the cell's edge. An IAO charge is an atom's charge in our DFT code's intrinsic atomic orbitals. A distortion includes any shift of whole layers against each other, which so small a cell can exaggerate.", "the_site_in_the_clean_stack_in_HSE06": {"atoms": [{"atom": "N130", "bonds_angstrom": ["Ga 1.912", "Ga 1.957", "Ga 1.961", "Ga 1.964"], "bond_angles_degrees": [106.7, 107.5, 107.9, 109.5, 110.6, 114.4], "iao_charge": -0.87}], "distances_between_its_neighbours_angstrom": [3.11, 3.16, 3.17, 3.19, 3.2, 3.25]}, "band_edges_eV": {"HSE06": {"GaN": {"valence": 0.0, "conduction": 3.21}, "amorphous SiO₂": {"valence": -0.89, "conduction": 6.58}}, "HISS": {"GaN": {"valence": 0.0, "conduction": 4.06}, "amorphous SiO₂": {"valence": -1.15, "conduction": 7.39}}, "TASK": {"GaN": {"valence": 0.0, "conduction": 3.11}, "amorphous SiO₂": {"valence": -0.74, "conduction": 7.75}}, "r²SCAN": {"GaN": {"valence": 0.0, "conduction": 2.36}, "amorphous SiO₂": {"valence": -0.61, "conduction": 5.75}}, "G₀W₀ from HSE06, in the bulk crystal, on HSE06's scale, with no like correction to the defect's levels": {"known_error": "G₀W₀'s edges aren't shown to be better than the hybrids'. It has no vertex terms or vibrations, its gap of Si is 1.41 eV, or 26% over the 1.12 measured at room temperature, and a start from r²SCAN made seven crystals' gaps 6 to 15% narrower.", "GaN": {"valence": -0.8, "conduction": 3.11}}}, "lowest held charges as the Fermi level rises through the gap of GaN": {"HSE06": ["+3", "+2", "+1"], "HISS": ["+3", "+2", "+1", "−1"], "TASK": ["+1"], "r²SCAN": ["+1"]}, "charge_transition_levels": [{"charges": "+3/+2", "eV": {"HSE06": 0.04, "HISS": 0.4, "TASK": -0.53, "r²SCAN": -0.65}, "against GaN": {"in the gap": ["HSE06", "HISS"], "under the valence edge": ["TASK", "r²SCAN"]}, "in_HSE06": {"both_charges_can_be_the_lowest": true, "mass_weighted_distortion_angstrom_root_u": 11.8, "note": "The two charges differ in their bonds, so the distortion and any relaxation energy include that rebonding, which may have a barrier.", "from the edges of GaN, eV": {"over_valence": 0.04, "under_conduction": 3.17}, "from the edges of amorphous SiO₂, eV": {"over_valence": 0.93, "under_conduction": 6.54}, "at the fixed atoms of charge +3": {"vertical_level_eV": 2.32, "relaxation_energy_eV": 2.28}, "eV in a cell of twice the area": 0.09}}, {"charges": "+2/+1", "eV": {"HSE06": 0.2, "HISS": 0.49, "TASK": -0.16, "r²SCAN": -0.24}, "against GaN": {"in the gap": ["HSE06", "HISS"], "under the valence edge": ["TASK", "r²SCAN"]}, "in_HSE06": {"both_charges_can_be_the_lowest": true, "note": "The two charges differ in their bonds, so the distortion and any relaxation energy include that rebonding, which may have a barrier.", "from the edges of GaN, eV": {"over_valence": 0.2, "under_conduction": 3.01}, "from the edges of amorphous SiO₂, eV": {"over_valence": 1.09, "under_conduction": 6.38}, "at the fixed atoms of charge +2": {"vertical_level_eV": 1.64, "relaxation_energy_eV": 1.44}, "eV in a cell of twice the area": 0.18}}, {"charges": "+1/0", "eV": {"HSE06": 3.95, "HISS": 4.52, "TASK": 3.62, "r²SCAN": 3.34}, "against GaN": {"over the conduction edge": ["HSE06", "HISS", "TASK", "r²SCAN"]}, "in_HSE06": {"both_charges_can_be_the_lowest": false, "mass_weighted_distortion_angstrom_root_u": 11.9, "note": "The two charges differ in their bonds, so the distortion and any relaxation energy include that rebonding, which may have a barrier.", "from the edges of GaN, eV": {"over_valence": 3.95, "under_conduction": -0.74}, "from the edges of amorphous SiO₂, eV": {"over_valence": 4.85, "under_conduction": 2.63}, "at the fixed atoms of charge 0": {"vertical_level_eV": 1.86, "relaxation_energy_eV": 2.1}, "eV in a cell of twice the area": 3.96}}, {"charges": "+1/−1", "eV": {"HSE06": 3.47, "HISS": 3.99, "TASK": 3.17, "r²SCAN": 2.86}, "against GaN": {"over the conduction edge": ["HSE06", "TASK", "r²SCAN"], "in the gap": ["HISS"]}, "in_HSE06": {"both_charges_can_be_the_lowest": true, "mass_weighted_distortion_angstrom_root_u": 7.3, "note": "The two charges differ in their bonds, so the distortion and any relaxation energy include that rebonding, which may have a barrier.", "from the edges of GaN, eV": {"over_valence": 3.47, "under_conduction": -0.26}, "from the edges of amorphous SiO₂, eV": {"over_valence": 4.36, "under_conduction": 3.11}, "eV in a cell of twice the area": 3.43}}, {"charges": "0/−1", "eV": {"HSE06": 2.98, "HISS": 3.47, "TASK": 2.72, "r²SCAN": 2.39}, "against GaN": {"in the gap": ["HSE06", "HISS", "TASK"], "over the conduction edge": ["r²SCAN"]}, "in_HSE06": {"both_charges_can_be_the_lowest": false, "mass_weighted_distortion_angstrom_root_u": 12.2, "note": "The two charges differ in their bonds, so the distortion and any relaxation energy include that rebonding, which may have a barrier.", "from the edges of GaN, eV": {"over_valence": 2.98, "under_conduction": 0.23}, "from the edges of amorphous SiO₂, eV": {"over_valence": 3.88, "under_conduction": 3.6}, "at the fixed atoms of charge 0": {"vertical_level_eV": 3.75, "relaxation_energy_eV": 0.77}, "at the fixed atoms of charge −1": {"vertical_level_eV": 1.81, "relaxation_energy_eV": 1.17}, "eV in a cell of twice the area": 2.9}}, {"charges": "−1/−2", "eV": {"HSE06": 4.27, "HISS": 4.85, "TASK": 3.73, "r²SCAN": 3.6}, "against GaN": {"over the conduction edge": ["HSE06", "HISS", "TASK", "r²SCAN"]}, "in_HSE06": {"both_charges_can_be_the_lowest": true, "mass_weighted_distortion_angstrom_root_u": 12.1, "note": "The two charges differ in their bonds, so the distortion and any relaxation energy include that rebonding, which may have a barrier.", "from the edges of GaN, eV": {"over_valence": 4.27, "under_conduction": -1.05}, "from the edges of amorphous SiO₂, eV": {"over_valence": 5.16, "under_conduction": 2.31}, "at the fixed atoms of charge −2": {"vertical_level_eV": 3.42, "relaxation_energy_eV": 0.84}, "eV in a cell of twice the area": 4.25}}, {"charges": "−2/−3", "eV": {"HSE06": 4.51, "HISS": 4.98, "TASK": 4.18}, "against GaN": {"over the conduction edge": ["HSE06", "HISS", "TASK"]}, "in_HSE06": {"both_charges_can_be_the_lowest": true, "note": "The two charges differ in their bonds, so the distortion and any relaxation energy include that rebonding, which may have a barrier.", "from the edges of GaN, eV": {"over_valence": 4.51, "under_conduction": -1.3}, "from the edges of amorphous SiO₂, eV": {"over_valence": 5.4, "under_conduction": 2.07}, "at the fixed atoms of charge −3": {"vertical_level_eV": 3.72, "relaxation_energy_eV": 0.78}, "eV in a cell of twice the area": 4.48}}], "U = E(q+1) + E(q−1) − 2E(q), in eV, by q": {"+2": {"HSE06": 0.17, "HISS": 0.09, "TASK": 0.38, "r²SCAN": 0.4}, "+1": {"HSE06": 3.75, "HISS": 4.03, "TASK": 3.78, "r²SCAN": 3.58}, "0": {"HSE06": -0.97, "HISS": -1.05, "TASK": -0.9, "r²SCAN": -0.95}, "−1": {"HSE06": 1.28, "HISS": 1.38, "TASK": 1.01, "r²SCAN": 1.21}, "−2": {"HSE06": 0.24, "HISS": 0.13, "TASK": 0.45}}, "charge_states": [{"charge": "+3", "formation_energy_eV": {"HSE06": -0.63, "HISS": -1.39, "r²SCAN": 1.21}, "in_HSE06": {"net_spin_moment_mu_B": 0, "atoms": [{"atom": "Ga117", "bonds_angstrom": {"N98": 1.864, "N103": 1.867, "N119": 1.89}, "bond_angles_degrees": [118.3, 118.3, 119.6], "iao_charge": 0.88, "iao_charge_in_the_clean_stack": 0.84}, {"atom": "Ga147", "bonds_angstrom": {"O266": 1.755, "N142": 1.896, "N148": 1.897}, "bond_angles_degrees": [111.0, 112.7, 134.4], "iao_charge": 1.05, "iao_charge_in_the_clean_stack": 0.96}, {"atom": "Ga153", "bonds_angstrom": {"O260": 1.807, "N135": 1.857, "N155": 1.881}, "bond_angles_degrees": [110.2, 121.0, 126.7], "iao_charge": 1.01, "iao_charge_in_the_clean_stack": 0.93}, {"atom": "Ga129", "bonds_angstrom": {"N115": 1.821, "N151": 1.865, "N146": 1.872}, "bond_angles_degrees": [115.4, 116.0, 122.3], "iao_charge": 0.92, "iao_charge_in_the_clean_stack": 0.85}], "distances_across_the_defect_angstrom": {"Ga117–Ga129": 3.73, "Ga117–Ga153": 3.74, "Ga153–Ga129": 3.93, "Ga147–Ga129": 3.93, "Ga147–Ga153": 3.95, "Ga117–Ga147": 4.08}, "largest_move_of_a_host_atom_angstrom": {"within 5 Å": 1.42, "beyond": 0.68}, "localised_orbitals": [{"eV": 2.08, "spin": "both", "filling": 0.0, "share_on_the_near_atoms": 0.76, "largest_shares": {"Ga117": 0.2, "O260": 0.09, "Ga129": 0.08, "N119": 0.06}}, {"eV": 3.38, "spin": "both", "filling": 0.0, "share_on_the_near_atoms": 0.62, "largest_shares": {"Ga153": 0.24, "Ga129": 0.1, "N155": 0.05, "O260": 0.04}}, {"eV": 4.46, "spin": "both", "filling": 0.0, "share_on_the_near_atoms": 0.42, "largest_shares": {"Ga129": 0.07, "Ga117": 0.05, "Ga147": 0.05, "Ga131": 0.04}}], "included_correction_for_periodic_images_eV": 0.97, "near_atoms_angstrom": {"O260": [0.64, -0.37, 1.34], "Ga117": [0.05, 0.74, -2.13], "Ga129": [0.02, -2.39, -0.09], "Ga153": [2.01, 0.79, 1.06], "Ga147": [-1.92, 0.66, 1.44], "N119": [0.08, 2.54, -1.58], "Si172": [1.33, -1.69, 2.14], "N98": [-1.55, -0.04, -2.69], "N142": [-3.13, 0.0, 0.14], "N103": [1.65, -0.04, -2.7], "N146": [-1.52, -2.65, 0.94], "Ga131": [0.06, 3.19, 0.33], "N148": [-1.59, 2.52, 1.26], "N151": [1.64, -2.68, 0.77], "O266": [-1.69, -0.5, 2.73], "N115": [0.03, -2.66, -1.9], "N135": [3.31, 0.0, 0.0], "N155": [1.81, 2.62, 1.42]}}, "change of HSE06's formation energy in a cell of twice the area, eV": -0.02, "higher_forms_without_the_electronic_search": {"HSE06": [{"eV_higher": 0.08, "net_spin_moment_mu_B": 0, "new_bonds_angstrom": {"Ga147–O227": 2.14}}], "r²SCAN": [{"eV_higher": 0.11, "net_spin_moment_mu_B": 0, "new_bonds_angstrom": {"Ga147–O227": 2.16}}]}}, {"charge": "+2", "formation_energy_eV": {"HSE06": -0.59, "HISS": -0.99, "r²SCAN": 0.57}, "in_HSE06": {"net_spin_moment_mu_B": 1, "atoms": [{"atom": "Ga117", "bonds_angstrom": {"N98": 1.914, "N103": 1.916, "N119": 1.927, "O260": 2.002}, "bond_angles_degrees": [100.8, 106.3, 106.9, 112.1, 114.2, 115.2], "iao_charge": 0.89, "iao_charge_in_the_clean_stack": 0.84}, {"atom": "Ga147", "bonds_angstrom": {"O266": 1.782, "N142": 1.899, "N148": 1.911, "O260": 2.098}, "bond_angles_degrees": [95.4, 106.0, 107.6, 110.4, 114.5, 120.3], "iao_charge": 1.01, "iao_charge_in_the_clean_stack": 0.96}, {"atom": "Ga153", "bonds_angstrom": {"N135": 1.919, "N155": 1.969, "O260": 2.013}, "bond_angles_degrees": [109.2, 111.3, 111.9], "iao_charge": 0.74, "iao_charge_in_the_clean_stack": 0.93}, {"atom": "Ga129", "bonds_angstrom": {"N115": 1.855, "N151": 1.906, "N146": 1.913, "O260": 2.033}, "bond_angles_degrees": [103.2, 106.6, 108.9, 109.6, 113.2, 114.7], "iao_charge": 0.91, "iao_charge_in_the_clean_stack": 0.85}, {"atom": "Si172", "bonds_angstrom": {"O214": 1.559, "O244": 1.578, "N151": 1.697}, "bond_angles_degrees": [112.9, 114.1, 120.5], "iao_charge": 1.57, "iao_charge_in_the_clean_stack": 1.73}, {"atom": "O260", "bonds_angstrom": {"Ga117": 2.002, "Ga153": 2.013, "Ga129": 2.033, "Ga147": 2.098}, "bond_angles_degrees": [105.2, 108.0, 109.2, 109.7, 112.0, 112.5], "iao_charge": -0.71, "iao_charge_in_the_clean_stack": -0.86}], "distances_across_the_defect_angstrom": {"Ga117–Ga129": 3.21, "Ga153–Ga129": 3.27, "Ga117–Ga153": 3.34, "Ga147–Ga153": 3.36, "Ga147–Ga129": 3.37, "Ga117–Ga147": 3.4}, "new_bonds_angstrom": {"Ga117–O260": 2.0, "Ga129–O260": 2.03, "Ga147–O260": 2.1}, "broken_bonds_angstrom": {"Si172–O260": 3.35}, "largest_move_of_a_host_atom_angstrom": {"within 5 Å": 2.89, "beyond": 0.66}, "hirshfeld_spins": {"Ga153": 0.29, "Si172": 0.25, "N151": 0.07, "N135": 0.07}, "hyperfine_couplings_MHz": [{"atom": "Ga153", "isotope": "Ga-69", "isotropic": 1108.1, "principal_values": [1028.6, 1030.5, 1265.3]}, {"atom": "Si172", "isotope": "Si-29", "isotropic": -123.5, "principal_values": [-168.1, -101.6, -100.9]}, {"atom": "O214", "isotope": "O-17", "isotropic": -20.6, "principal_values": [-42.2, -9.9, -9.6]}, {"atom": "O260", "isotope": "O-17", "isotropic": -25.3, "principal_values": [-40.5, -17.7, -17.6]}], "localised_orbitals": [{"eV": 1.24, "spin": "down", "filling": 0.0, "share_on_the_near_atoms": 0.58, "largest_shares": {"Ga153": 0.3, "Si172": 0.2, "N135": 0.07, "N151": 0.07}}], "included_correction_for_periodic_images_eV": 0.46, "near_atoms_angstrom": {"O260": [0.0, 0.04, 0.01], "Ga129": [-0.02, -1.99, -0.12], "Ga117": [0.01, 0.68, -1.88], "Ga153": [1.66, 0.57, 1.02], "Ga147": [-1.7, 0.68, 1.05], "O266": [-1.4, -0.32, 2.5], "N119": [0.04, 2.59, -1.61], "N151": [1.58, -2.51, 0.77], "N98": [-1.58, 0.0, -2.69], "N146": [-1.52, -2.59, 0.91], "N103": [1.6, -0.01, -2.7], "N142": [-3.19, 0.02, 0.08], "N135": [3.21, 0.0, 0.04], "N115": [0.0, -2.61, -1.87], "Ga131": [0.04, 3.23, 0.28], "N148": [-1.61, 2.59, 1.17], "N155": [1.71, 2.51, 1.37], "Si172": [1.51, -1.86, 2.33], "O244": [0.18, -2.24, 3.09], "O214": [2.87, -1.85, 3.09]}}, "change of HSE06's formation energy in a cell of twice the area, eV": 0.03, "higher_forms_without_the_electronic_search": {"r²SCAN": [{"eV_higher": 0.77, "net_spin_moment_mu_B": 1, "new_bonds_angstrom": {"Ga117–O260": 1.98, "Ga129–O260": 2.03, "Ga147–O260": 2.01, "Ga153–O266": 1.78, "Si172–O266": 1.6}, "broken_bonds_angstrom": {"Ga147–O266": 3.15, "Si171–O266": 3.07, "Si172–O260": 3.43}}, {"eV_higher": 1.05, "net_spin_moment_mu_B": 1, "new_bonds_angstrom": {"Ga147–O227": 2.19}}]}}, {"charge": "+1", "formation_energy_eV": {"HSE06": -0.39, "HISS": -0.51, "r²SCAN": 0.33}, "in_HSE06": {"net_spin_moment_mu_B": 0, "atoms": [{"atom": "Ga117", "bonds_angstrom": {"N103": 1.924, "N98": 1.928, "N119": 1.931, "O260": 1.952}, "bond_angles_degrees": [102.7, 105.5, 109.4, 110.8, 113.2, 114.5], "iao_charge": 0.89, "iao_charge_in_the_clean_stack": 0.84}, {"atom": "Ga147", "bonds_angstrom": {"O266": 1.789, "N142": 1.911, "N148": 1.921, "O260": 2.018}, "bond_angles_degrees": [101.4, 106.1, 106.8, 108.6, 113.3, 119.4], "iao_charge": 1.0, "iao_charge_in_the_clean_stack": 0.96}, {"atom": "Ga153", "bonds_angstrom": {"N135": 1.98, "N155": 2.027, "O260": 2.218, "Si172": 2.402}, "bond_angles_degrees": [89.5, 97.1, 101.8, 106.4, 106.5, 147.8], "iao_charge": 0.56, "iao_charge_in_the_clean_stack": 0.93}, {"atom": "Ga129", "bonds_angstrom": {"N115": 1.869, "N151": 1.894, "N146": 1.924, "O260": 2.009}, "bond_angles_degrees": [105.7, 106.1, 109.2, 110.1, 112.1, 113.4], "iao_charge": 0.9, "iao_charge_in_the_clean_stack": 0.85}, {"atom": "Si172", "bonds_angstrom": {"O214": 1.595, "O244": 1.611, "N151": 1.757, "Ga153": 2.402}, "bond_angles_degrees": [92.9, 105.6, 105.6, 111.5, 112.4, 124.8], "iao_charge": 1.39, "iao_charge_in_the_clean_stack": 1.73}, {"atom": "O260", "bonds_angstrom": {"Ga117": 1.952, "Ga129": 2.009, "Ga147": 2.018, "Ga153": 2.218}, "bond_angles_degrees": [102.8, 106.3, 107.2, 111.0, 114.2, 114.9], "iao_charge": -0.72, "iao_charge_in_the_clean_stack": -0.86}], "distances_across_the_defect_angstrom": {"Ga117–Ga129": 3.19, "Ga153–Ga129": 3.31, "Ga147–Ga129": 3.32, "Ga117–Ga147": 3.33, "Ga147–Ga153": 3.39, "Ga117–Ga153": 3.52}, "new_bonds_angstrom": {"Ga117–O260": 1.95, "Ga129–O260": 2.01, "Ga147–O260": 2.02, "Ga153–Si172": 2.4}, "broken_bonds_angstrom": {"Si172–O260": 3.26}, "largest_move_of_a_host_atom_angstrom": {"within 5 Å": 2.95, "beyond": 0.17}, "included_correction_for_periodic_images_eV": 0.12, "near_atoms_angstrom": {"O260": [-0.07, -0.01, -0.02], "Ga117": [0.01, 0.65, -1.85], "Ga129": [-0.01, -2.02, -0.11], "Ga147": [-1.68, 0.62, 1.02], "Ga153": [1.71, 0.47, 1.22], "O266": [-1.55, -0.38, 2.5], "N119": [0.04, 2.57, -1.61], "N151": [1.58, -2.54, 0.77], "N98": [-1.58, -0.02, -2.71], "N103": [1.59, -0.03, -2.71], "N146": [-1.52, -2.63, 0.9], "N135": [3.19, 0.0, 0.0], "N142": [-3.21, -0.01, 0.06], "N148": [-1.6, 2.53, 1.17], "Ga131": [0.07, 3.2, 0.31], "Si172": [1.52, -1.67, 2.29], "N115": [0.0, -2.64, -1.88], "N155": [1.74, 2.49, 1.41], "O244": [0.19, -2.21, 3.04], "O214": [2.85, -2.06, 3.07]}}, "change of HSE06's formation energy in a cell of twice the area, eV": 0.01, "higher_forms_without_the_electronic_search": {"r²SCAN": [{"eV_higher": 1.33, "net_spin_moment_mu_B": 0}]}}, {"charge": "0", "formation_energy_eV": {"HSE06": 3.56, "HISS": 4.01, "r²SCAN": 3.66}, "in_HSE06": {"net_spin_moment_mu_B": 1, "atoms": [{"atom": "Ga117", "bonds_angstrom": {"N119": 1.981, "N103": 1.982, "N98": 2.018, "Ga153": 2.855}, "bond_angles_degrees": [87.3, 92.3, 103.2, 106.5, 108.8, 154.2], "iao_charge": 0.55, "iao_charge_in_the_clean_stack": 0.84}, {"atom": "Ga147", "bonds_angstrom": {"O266": 1.8, "N142": 1.932, "N148": 1.955}, "bond_angles_degrees": [103.5, 109.6, 118.9], "iao_charge": 0.85, "iao_charge_in_the_clean_stack": 0.96}, {"atom": "Ga153", "bonds_angstrom": {"O260": 1.794, "N135": 1.951, "N155": 2.013, "Ga117": 2.855}, "bond_angles_degrees": [95.8, 106.8, 107.8, 112.4, 116.6, 117.6], "iao_charge": 0.67, "iao_charge_in_the_clean_stack": 0.93}, {"atom": "Ga129", "bonds_angstrom": {"N115": 1.905, "N151": 1.933, "N146": 1.97}, "bond_angles_degrees": [104.6, 105.4, 110.8], "iao_charge": 0.61, "iao_charge_in_the_clean_stack": 0.85}], "distances_across_the_defect_angstrom": {"Ga117–Ga153": 2.86, "Ga117–Ga129": 2.91, "Ga147–Ga129": 3.08, "Ga117–Ga147": 3.1, "Ga147–Ga153": 3.29, "Ga153–Ga129": 3.33}, "new_bonds_angstrom": {"Ga117–Ga153": 2.86}, "largest_move_of_a_host_atom_angstrom": {"within 5 Å": 0.46, "beyond": 0.18}, "hirshfeld_spins": {"Ga153": 0.24, "Ga129": 0.15, "N155": 0.07, "Ga117": 0.07}, "hyperfine_couplings_MHz": [{"atom": "Ga153", "isotope": "Ga-69", "isotropic": 1600.8, "principal_values": [1534.4, 1537.4, 1730.6]}, {"atom": "Ga129", "isotope": "Ga-69", "isotropic": 926.3, "principal_values": [882.8, 885.9, 1010.3]}, {"atom": "Ga117", "isotope": "Ga-69", "isotropic": -176.7, "principal_values": [-199.7, -185.1, -145.4]}, {"atom": "Ga147", "isotope": "Ga-69", "isotropic": 81.0, "principal_values": [72.2, 73.5, 97.3]}], "localised_orbitals": [{"eV": -0.06, "spin": "up", "filling": 1.0, "share_on_the_near_atoms": 0.66, "largest_shares": {"Ga117": 0.1, "Ga129": 0.08, "O260": 0.07, "Ga153": 0.06}}, {"eV": 0.2, "spin": "down", "filling": 1.0, "share_on_the_near_atoms": 0.78, "largest_shares": {"Ga117": 0.15, "Ga129": 0.1, "Ga147": 0.09, "Ga153": 0.07}}, {"eV": 2.2, "spin": "up", "filling": 1.0, "share_on_the_near_atoms": 0.78, "largest_shares": {"Ga153": 0.22, "Ga129": 0.15, "Ga117": 0.07, "N155": 0.07}}, {"eV": 3.5, "spin": "down", "filling": 0.0, "share_on_the_near_atoms": 0.71, "largest_shares": {"Ga153": 0.2, "Ga129": 0.14, "Ga117": 0.07, "N155": 0.06}}, {"eV": 4.03, "spin": "up", "filling": 0.0, "share_on_the_near_atoms": 0.74, "largest_shares": {"Ga147": 0.24, "Ga129": 0.09, "Ga117": 0.09, "N148": 0.07}}, {"eV": 4.12, "spin": "down", "filling": 0.0, "share_on_the_near_atoms": 0.53, "largest_shares": {"Ga147": 0.17, "Ga117": 0.07, "Ga129": 0.07, "N148": 0.05}}], "included_correction_for_periodic_images_eV": 0.0, "near_atoms_angstrom": {"Ga117": [0.07, 0.58, -1.62], "Ga129": [-0.08, -1.94, -0.15], "Ga147": [-1.6, 0.49, 0.99], "Ga153": [1.66, 0.76, 0.74], "O260": [1.19, -0.26, 2.14], "O266": [-1.63, -0.51, 2.49], "N119": [0.03, 2.56, -1.64], "N151": [1.53, -2.54, 0.72], "N98": [-1.53, -0.04, -2.69], "N148": [-1.56, 2.43, 1.16], "N103": [1.6, -0.05, -2.71], "Ga131": [0.1, 3.17, 0.29], "N142": [-3.21, -0.05, 0.06], "N146": [-1.56, -2.73, 0.88], "N135": [3.27, -0.02, -0.05], "Si172": [1.43, -1.82, 2.31], "N115": [0.0, -2.69, -1.9], "N155": [1.82, 2.65, 1.42]}}, "change of HSE06's formation energy in a cell of twice the area, eV": 0.02}, {"charge": "−1", "formation_energy_eV": {"HSE06": 6.55, "HISS": 7.48, "r²SCAN": 6.05}, "in_HSE06": {"net_spin_moment_mu_B": 0, "atoms": [{"atom": "Ga117", "bonds_angstrom": {"N103": 2.01, "N98": 2.021, "N119": 2.072, "O260": 2.098, "Ga129": 2.628}, "iao_charge": 0.69, "iao_charge_in_the_clean_stack": 0.84}, {"atom": "Ga147", "bonds_angstrom": {"O266": 1.792, "O260": 1.912, "N148": 1.93, "N142": 1.95}, "bond_angles_degrees": [84.2, 102.4, 110.4, 111.1, 125.0, 125.4], "iao_charge": 1.01, "iao_charge_in_the_clean_stack": 0.96}, {"atom": "Ga153", "bonds_angstrom": {"O260": 1.913, "N155": 2.032, "N135": 2.052, "Si172": 2.419}, "bond_angles_degrees": [83.9, 92.7, 105.3, 110.6, 113.4, 150.5], "iao_charge": 0.57, "iao_charge_in_the_clean_stack": 0.93}, {"atom": "Ga129", "bonds_angstrom": {"N115": 1.939, "N151": 1.99, "N146": 2.045, "Ga117": 2.628}, "bond_angles_degrees": [89.5, 98.2, 104.2, 107.3, 124.1, 129.3], "iao_charge": 0.42, "iao_charge_in_the_clean_stack": 0.85}, {"atom": "Si172", "bonds_angstrom": {"O214": 1.611, "O244": 1.619, "N151": 1.751, "Ga153": 2.419}, "bond_angles_degrees": [98.4, 106.0, 106.1, 109.7, 110.7, 123.9], "iao_charge": 1.34, "iao_charge_in_the_clean_stack": 1.73}, {"atom": "O260", "bonds_angstrom": {"Ga147": 1.912, "Ga153": 1.913, "Ga131": 1.984, "Ga117": 2.098}, "bond_angles_degrees": [99.1, 103.2, 105.6, 109.3, 113.6, 123.4], "iao_charge": -0.75, "iao_charge_in_the_clean_stack": -0.86}], "distances_across_the_defect_angstrom": {"Ga117–Ga129": 2.63, "Ga117–Ga147": 3.2, "Ga153–Ga129": 3.34, "Ga117–Ga153": 3.36, "Ga147–Ga129": 3.36, "Ga147–Ga153": 3.37}, "new_bonds_angstrom": {"Ga117–Ga129": 2.63, "Ga117–O260": 2.1, "Ga131–O260": 1.98, "Ga147–O260": 1.91, "Ga153–Si172": 2.42}, "broken_bonds_angstrom": {"Si172–O260": 3.57}, "largest_move_of_a_host_atom_angstrom": {"within 5 Å": 2.88, "beyond": 0.24}, "localised_orbitals": [{"eV": 0.69, "spin": "both", "filling": 1.0, "share_on_the_near_atoms": 0.69, "largest_shares": {"Ga153": 0.21, "Si172": 0.2, "N135": 0.11, "N151": 0.08}}, {"eV": 2.15, "spin": "both", "filling": 1.0, "share_on_the_near_atoms": 0.77, "largest_shares": {"Ga129": 0.28, "Ga117": 0.14, "O260": 0.11, "N115": 0.08}}], "included_correction_for_periodic_images_eV": 0.09, "near_atoms_angstrom": {"O260": [0.09, 1.04, 0.39], "Ga117": [0.01, 0.41, -1.61], "Ga129": [-0.01, -1.86, -0.3], "Ga147": [-1.66, 0.71, 1.1], "Ga153": [1.7, 0.53, 1.29], "O266": [-1.57, -0.42, 2.49], "Ga131": [0.0, 3.01, 0.25], "N119": [0.0, 2.48, -1.73], "N151": [1.55, -2.59, 0.7], "Si172": [1.5, -1.7, 2.2], "N142": [-3.16, 0.0, 0.08], "N103": [1.61, -0.08, -2.73], "N98": [-1.59, -0.07, -2.74], "N146": [-1.5, -2.68, 0.85], "N135": [3.21, -0.02, 0.01], "N148": [-1.75, 2.63, 1.23], "N115": [0.01, -2.82, -1.98], "N155": [1.92, 2.54, 1.55], "O244": [0.2, -2.24, 3.0], "O214": [2.84, -2.11, 3.0]}}, "change of HSE06's formation energy in a cell of twice the area, eV": -0.07, "higher_forms_without_the_electronic_search": {"r²SCAN": [{"eV_higher": 0.08, "net_spin_moment_mu_B": 0, "new_bonds_angstrom": {"Ga131–Ga153": 2.55}, "broken_bonds_angstrom": {"Ga131–N155": 2.67}}, {"eV_higher": 0.22, "net_spin_moment_mu_B": 0, "new_bonds_angstrom": {"Ga117–Ga129": 2.62, "Ga147–Ga153": 2.74}}]}}, {"charge": "−2", "formation_energy_eV": {"HSE06": 10.81, "HISS": 12.33, "r²SCAN": 9.65}, "in_HSE06": {"net_spin_moment_mu_B": 1, "atoms": [{"atom": "Ga117", "bonds_angstrom": {"N119": 2.052, "N103": 2.099, "N98": 2.155, "Ga153": 2.615, "Ga129": 2.642, "Ga147": 2.829}, "iao_charge": 0.41, "iao_charge_in_the_clean_stack": 0.84}, {"atom": "Ga147", "bonds_angstrom": {"O266": 1.842, "N142": 1.997, "N148": 2.017, "Ga117": 2.829}, "bond_angles_degrees": [97.3, 98.1, 99.6, 108.0, 115.2, 135.0], "iao_charge": 0.68, "iao_charge_in_the_clean_stack": 0.96}, {"atom": "Ga153", "bonds_angstrom": {"O260": 1.817, "N135": 2.046, "N155": 2.076, "Ga117": 2.615, "Ga131": 2.699}, "iao_charge": 0.52, "iao_charge_in_the_clean_stack": 0.93}, {"atom": "Ga129", "bonds_angstrom": {"N115": 1.944, "N151": 1.971, "N146": 2.038, "Ga117": 2.642}, "bond_angles_degrees": [91.3, 100.2, 103.8, 106.4, 120.7, 130.0], "iao_charge": 0.49, "iao_charge_in_the_clean_stack": 0.85}], "distances_across_the_defect_angstrom": {"Ga117–Ga153": 2.62, "Ga117–Ga129": 2.64, "Ga117–Ga147": 2.83, "Ga147–Ga129": 3.06, "Ga147–Ga153": 3.14, "Ga153–Ga129": 3.29}, "new_bonds_angstrom": {"Ga117–Ga129": 2.64, "Ga117–Ga147": 2.83, "Ga117–Ga153": 2.62, "Ga131–Ga153": 2.7}, "largest_move_of_a_host_atom_angstrom": {"within 5 Å": 0.46, "beyond": 0.21}, "hirshfeld_spins": {"Ga147": 0.27, "Ga117": 0.13, "Ga129": 0.08, "N148": 0.08}, "hyperfine_couplings_MHz": [{"atom": "Ga147", "isotope": "Ga-69", "isotropic": 2421.6, "principal_values": [2357.4, 2360.8, 2546.5]}, {"atom": "Ga129", "isotope": "Ga-69", "isotropic": 400.3, "principal_values": [376.8, 380.4, 443.6]}, {"atom": "Ga117", "isotope": "Ga-69", "isotropic": 108.7, "principal_values": [82.9, 83.5, 159.8]}, {"atom": "Ga153", "isotope": "Ga-69", "isotropic": 133.3, "principal_values": [120.7, 125.2, 154.0]}], "localised_orbitals": [{"eV": 0.87, "spin": "down", "filling": 1.0, "share_on_the_near_atoms": 0.73, "largest_shares": {"Ga117": 0.13, "O260": 0.08, "Ga129": 0.07, "N119": 0.06}}, {"eV": 3.11, "spin": "up", "filling": 1.0, "share_on_the_near_atoms": 0.75, "largest_shares": {"Ga153": 0.2, "Ga129": 0.13, "N155": 0.09, "Ga117": 0.09}}, {"eV": 3.23, "spin": "down", "filling": 1.0, "share_on_the_near_atoms": 0.74, "largest_shares": {"Ga153": 0.2, "Ga129": 0.13, "N155": 0.09, "Ga117": 0.08}}, {"eV": 3.75, "spin": "up", "filling": 1.0, "share_on_the_near_atoms": 0.84, "largest_shares": {"Ga147": 0.26, "Ga117": 0.13, "Ga129": 0.09, "N148": 0.07}}, {"eV": 5.02, "spin": "down", "filling": 0.0, "share_on_the_near_atoms": 0.73, "largest_shares": {"Ga147": 0.21, "Ga117": 0.11, "Ga129": 0.07, "N148": 0.06}}, {"eV": 5.79, "spin": "up", "filling": 0.0, "share_on_the_near_atoms": 0.45, "largest_shares": {"Ga117": 0.1, "Ga129": 0.08, "Ga131": 0.07, "N155": 0.04}}], "included_correction_for_periodic_images_eV": 0.41, "near_atoms_angstrom": {"Ga117": [0.08, 0.48, -1.43], "Ga147": [-1.54, 0.53, 0.89], "Ga129": [-0.03, -1.88, -0.25], "Ga153": [1.58, 0.83, 0.68], "O260": [1.24, -0.26, 2.09], "O266": [-1.66, -0.49, 2.42], "Ga131": [0.08, 3.03, 0.25], "N119": [-0.02, 2.51, -1.73], "N151": [1.54, -2.6, 0.7], "N98": [-1.56, -0.07, -2.71], "N103": [1.62, -0.08, -2.74], "N148": [-1.64, 2.53, 1.18], "Si172": [1.43, -1.83, 2.26], "N146": [-1.53, -2.73, 0.83], "N142": [-3.25, -0.05, 0.05], "N135": [3.29, -0.04, -0.04], "N115": [0.0, -2.79, -1.97], "N155": [1.92, 2.7, 1.53]}}, "change of HSE06's formation energy in a cell of twice the area, eV": -0.08}, {"charge": "−3", "formation_energy_eV": {"HSE06": 15.32, "HISS": 17.31}, "in_HSE06": {"net_spin_moment_mu_B": 0, "atoms": [{"atom": "Ga117", "bonds_angstrom": {"N119": 2.104, "N98": 2.289, "Ga153": 2.467, "Ga147": 2.472, "Ga129": 2.532}, "iao_charge": 0.15, "iao_charge_in_the_clean_stack": 0.84}, {"atom": "Ga147", "bonds_angstrom": {"O266": 1.864, "N142": 2.02, "N148": 2.044, "Ga117": 2.472}, "bond_angles_degrees": [96.0, 103.0, 104.9, 111.1, 111.8, 128.7], "iao_charge": 0.59, "iao_charge_in_the_clean_stack": 0.96}, {"atom": "Ga153", "bonds_angstrom": {"O260": 1.818, "N135": 2.037, "N155": 2.129, "Ga117": 2.467}, "bond_angles_degrees": [99.9, 102.1, 105.7, 114.0, 116.8, 117.3], "iao_charge": 0.54, "iao_charge_in_the_clean_stack": 0.93}, {"atom": "Ga129", "bonds_angstrom": {"N115": 1.948, "N151": 1.979, "N146": 2.073, "Ga117": 2.532}, "bond_angles_degrees": [99.0, 99.3, 105.3, 105.5, 121.7, 123.8], "iao_charge": 0.47, "iao_charge_in_the_clean_stack": 0.85}, {"atom": "N103", "bonds_angstrom": {"Ga86": 1.865, "Ga101": 1.903, "Ga118": 1.903}, "bond_angles_degrees": [111.9, 112.0, 112.3], "iao_charge": -0.89, "iao_charge_in_the_clean_stack": -0.85}], "distances_across_the_defect_angstrom": {"Ga117–Ga153": 2.47, "Ga117–Ga147": 2.47, "Ga117–Ga129": 2.53, "Ga147–Ga129": 3.18, "Ga147–Ga153": 3.19, "Ga153–Ga129": 3.21}, "new_bonds_angstrom": {"Ga117–Ga129": 2.53, "Ga117–Ga147": 2.47, "Ga117–Ga153": 2.47}, "broken_bonds_angstrom": {"N103–Ga117": 2.47}, "largest_move_of_a_host_atom_angstrom": {"within 5 Å": 0.69, "beyond": 0.16}, "localised_orbitals": [{"eV": 3.64, "spin": "both", "filling": 1.0, "share_on_the_near_atoms": 0.72, "largest_shares": {"Ga153": 0.19, "Ga129": 0.13, "Ga117": 0.12, "N155": 0.08}}, {"eV": 4.04, "spin": "both", "filling": 1.0, "share_on_the_near_atoms": 0.82, "largest_shares": {"Ga147": 0.21, "Ga117": 0.17, "Ga129": 0.09, "N148": 0.06}}], "included_correction_for_periodic_images_eV": 0.9, "near_atoms_angstrom": {"Ga117": [-0.05, 0.49, -1.14], "Ga147": [-1.57, 0.62, 0.8], "Ga153": [1.61, 0.74, 0.66], "Ga129": [0.04, -1.89, -0.29], "O260": [1.38, -0.29, 2.14], "O266": [-1.59, -0.42, 2.35], "Ga131": [0.04, 3.02, 0.28], "N119": [0.0, 2.52, -1.69], "N151": [1.57, -2.64, 0.72], "N98": [-1.6, -0.1, -2.73], "N146": [-1.52, -2.71, 0.81], "N103": [1.67, -0.11, -2.8], "Si172": [1.47, -1.86, 2.27], "N142": [-3.32, -0.07, 0.06], "N135": [3.33, -0.08, -0.06], "N148": [-1.7, 2.62, 1.24], "N115": [0.02, -2.83, -1.99], "N155": [1.87, 2.68, 1.5], "Ga118": [3.18, 0.56, -1.84], "Ga101": [1.59, -2.01, -2.76], "Ga86": [1.6, 0.55, -4.55]}}, "change of HSE06's formation energy in a cell of twice the area, eV": -0.11}], "to_add_to_HSE06's_formation_energies_eV": {"with N from GaN that is in equilibrium with the element Ga": -1.12}, "charges_tried_and_not_held": {"r²SCAN": {"−3": "an electron lay in the stack's own empty states, wholly or in part", "−4": "an electron lay in the stack's own empty states, wholly or in part"}}, "agreement_of_the_functionals": {"formation_energies_of_one_sign": "4 of 7"}, "run_times": ["r²SCAN relaxation in our DFT code, 32 runs (268 to 269 atoms): 61 to 1,649 s each on 16 vCPUs (AMD EPYC, AMD EPYC 9755, Intel Xeon, Intel Xeon 6975P-C, Intel Xeon Platinum 8488C).", "search of the defect's forms with the learned potential PET-MAD, 2 runs (268 atoms): 274 to 391 s each on 16 vCPUs (AMD EPYC).", "r²SCAN single point with a search for lower states in our DFT code (269 atoms): 144 s on 16 vCPUs (AMD EPYC).", "r²SCAN rough single points on the proposed forms in our DFT code, 8 runs (268 atoms): 130 to 551 s each on 16 vCPUs (AMD EPYC 9755, Intel Xeon, Intel Xeon 6975P-C).", "relaxations with a learned potential, and not DFT, 13 runs (268 atoms): 8 to 26 s each on one shared H100.", "r²SCAN single point with a search for lower states in our DFT code, 7 runs (268 atoms): 13 to 27 s each on one H100.", "r²SCAN relaxation in our DFT code, 17 runs (268 to 269 atoms): 12 to 31 s each on one H100.", "HSE06 relaxation in our DFT code (269 atoms): 459 s on 16 vCPUs (AMD EPYC).", "HSE06 single point with a search for lower states in our DFT code (269 atoms): 43 s on one H200.", "HSE06 relaxation in our DFT code, 17 runs (268 to 537 atoms): 16 to 175 s each on one H100.", "HSE06 single point with a search for lower states in our DFT code, 14 runs (268 atoms): 41 to 107 s each on one H100.", "HISS single point with a search for lower states in our DFT code, 7 runs (268 atoms): 57 to 94 s each on one H100.", "HISS single point with a search for lower states in our DFT code (269 atoms): 66 s on one H200.", "TASK single point with a search for lower states in our DFT code, 7 runs (268 atoms): 13 to 24 s each on one H100.", "TASK single point with a search for lower states in our DFT code (269 atoms): 142 s on 16 vCPUs (AMD EPYC).", "HSE06 relaxation in our DFT code (538 atoms): 42 s on one H200."]}